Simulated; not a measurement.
{"fragment": "B2", "formula": "B2", "face": "Rh(111)", "about": "Part of a survey of atoms and small clusters of C, B, Si and P, some with N or O, which a precursor or co-reactant might leave in the thermal atomic layer deposition of Rh on itself. The slab was cut from the crystal at rev-vdW-DF2's lattice (a = 3.811 Å), and is 6.6 Å thick, with its lowest 50% of atoms held. In rev-vdW-DF2's tests of this slab with Cl, CO and an adatom, a finer k-mesh than the energies' moved an energy of adsorption by up to 0.01 eV (0.6%), a wider cell (where the site was the same) by 0.04 eV (2.1%), and more held layers by 0.06 eV (3.0%), where the percentages are of those energies' mean size. The clean slab has no moment in rev-vdW-DF2, but r²SCAN+rVV10 has a magnetic state that is 3 meV an atom lower, which isn't used.", "method": "Plane-wave PAW DFT. rev-vdW-DF2 made the structures and vibrations, from starts that learned potentials proposed, and r²SCAN+rVV10, optB88-vdW and RPBE are single points on those structures. optB88-vdW is close kin to rev-vdW-DF2, so their agreement shows little, and RPBE has no dispersion, so it binds large fragments too weakly. A star marks what is adsorbed. Each fragment is alone in its cell on a clean face, where a film that grows is crowded and rough. Energies are electronic, with no zero-point energy unless they say so. The slab is Rh64, with its lowest 32 atoms held, in a cell of 1.01 nm² by 20 Å, with a dipole correction. Its k-mesh is 2×2 shifted for structures and 3×3 shifted for energies, which are extrapolated from a Gaussian smearing of 0.2 eV. Each energy had a search for lower electronic states. rev-vdW-DF2's also tested for a magnet, and the other methods have spin only where it found one. Free molecules and solids were relaxed in rev-vdW-DF2 too, in cells and meshes of their own, and each method has one cutoff for them and the slab. Atoms count as bonded within 1.22 times the sum of their covalent radii plus 0.1 Å, and hollows of different stacking aren't told apart. Wavenumbers are with the slab held still, so by the reduced mass the stretch of a bond to one of its atoms is too low, by up to about half where that atom is much the lighter.", "search": "The learned potential PET-MAD relaxed 40 starts, which were made by docking it at random sites. It then tried 16 changes to the lowest. Another learned potential relaxed 48 more starts. DFT relaxed 1 of the proposed structures.", "known_errors": ["Against 9 binding energies of H, O and small molecules on Ru, Rh and Ir, derived from measurements, the mean absolute error was 0.33 eV (29% of the mean size) in rev-vdW-DF2, 0.49 (43%) in r²SCAN+rVV10, 0.33 (29%) in optB88-vdW and 0.29 (25%) in RPBE. In rev-vdW-DF2, all of them were too strong. RPBE's error is mostly that of NH₃ and two alkanes, which it binds too weakly or not at all. In rev-vdW-DF2, 7 differences between them of over 0.2 eV (0.61 on average) were 25% off, and 100% had the right sign. So rev-vdW-DF2 missed our pass mark (0.2 eV and 25%, with differences under 50% off and 85% right in sign). Trends between faces are barely tested. No measured case had a halogen, a precursor or a large ligand, or was on Mo or a compound.", "No measured case had B, Si, P, a bare cluster or a C–C scission, and the error in an energy of formation grows with each atom.", "A random 75 early fragments were searched again, about three times as hard and from another seed. In rev-vdW-DF2 that found a state over 0.1 eV lower (3% of a mean formation energy) in 6 of them, by at most 0.8 eV. The larger ones among them had had about 50 to 65 starts on PET-MAD, where later ones have 112."], "formation_energy_eV": {"reaction": "2 BH3(g) → B2* + 3 H2(g)", "rev-vdW-DF2": -2.52, "r²SCAN+rVV10": -2.75, "optB88-vdW": -2.19, "RPBE": -1.94, "range": "0.81 eV, 34% of their mean size (0.56 eV without RPBE)", "signs": "agree"}, "formation_energy_per_atom_eV": {"rev-vdW-DF2": -1.26, "r²SCAN+rVV10": -1.37, "optB88-vdW": -1.1, "RPBE": -0.97}, "in_rev-vdW-DF2": {"bonded": "B to 3 Rh (×2)", "bonds_to_the_slab_Å": {"B1–Rh(s)": [1.96, 2.08, 2.09], "B2–Rh(s)": [1.97, 2.06, 2.07]}, "own_bonds_Å": {"B1–B2": 1.7}, "bader_charge_e": 0.35, "bader_charges_e": {"B1": 0.17, "B2": 0.18}, "work_function_eV": {"clean": 5.43, "with_it": 5.48}, "d_band_centre_of_the_bonded_atoms_when_clean_eV": -1.77, "largest_move_of_a_slab_atom_Å": 0.15, "wavenumbers_cm-1": "336 392 398 492 581 837", "structure_Å": "B1 0.00 0.00 1.33; B2 0.02 1.70 1.28; Rh(s) -1.45 0.84 0.09; Rh(s) 0.01 -1.54 0.12; Rh(s) 1.47 0.83 0.09; Rh(s) 0.00 3.26 0.09"}, "run_times": ["a search for a fragment's poses with the learned potential PET-MAD (66 atoms): 75 s on 16 vCPUs (AMD EPYC).", "relaxations with a learned potential, and not DFT (66 atoms): 6 s on one shared H100.", "rev-vdW-DF2 relaxation of a slab, 2 runs (64 to 66 atoms): 27 to 39 s each on 16 vCPUs (AMD EPYC).", "rev-vdW-DF2 single point on a slab, with a search for lower electronic states, 3 runs (64 to 66 atoms): 15 to 267 s each on 16 vCPUs (AMD EPYC).", "r²SCAN+rVV10 single point on a slab, with a search for lower electronic states, 2 runs (64 to 66 atoms): 103 to 339 s each on 16 vCPUs (AMD EPYC, Intel Xeon).", "optB88-vdW single point on a slab, with a search for lower electronic states, 2 runs (64 to 66 atoms): 34 to 54 s each on 16 vCPUs (AMD EPYC).", "RPBE single point on a slab, with a search for lower electronic states, 2 runs (64 to 66 atoms): 28 to 33 s each on 16 vCPUs (AMD EPYC).", "rev-vdW-DF2 force constants of an adsorbate by finite differences in the DFT code (66 atoms): 158 s on 16 vCPUs (AMD EPYC)."]}